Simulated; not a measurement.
{"formula": "Li4NiRuO6", "space_group": "C2", "property": "refractive index and optical absorption", "method": {"name": "r²SCAN+U by independent particles, moved to HSE06's gap, without excitons, local fields, phonons or spin–orbit coupling", "program": "dft", "known_error": "We have no test on magnets, and in our tests on 54 other crystals with direct gaps over 1.2 eV, it missed the refractive index measured below the gap by 3% on average."}, "notes": ["The onsets share the error of HSE06's gap. In our tests on 44 magnetic insulators of 3d metals, HSE06 missed the measured gap, mostly an edge of absorption, by 0.7 eV on average, and was usually too wide.", "The remaining notes are on the crystal's structure and ground state.", "r²SCAN+U can choose the wrong magnetic order, or give one to a crystal that really has none."], "caution": "Some of these results are doubtful; see the notes after them.", "structure": {"cell": {"a": 5.074, "b": 8.605, "c": 5.082, "beta": 110.71}, "sites": [["Li", "2a", 0, 0, 0], ["Li", "2a", 0, 0.3244, 0], ["Li", "2a", 0, 0.6466, 0], ["Li", "2b", 0, 0.1599, 0.5], ["Ni", "2b", 0, 0.4947, 0.5], ["Ru", "2b", 0, 0.8309, 0.5], ["O", "4c", 0.2219, 0.6589, 0.7314], ["O", "4c", 0.2495, 0.8374, 0.2816], ["O", "4c", 0.2419, 0.9841, 0.7426]], "relaxed_in": "r²SCAN+U (U = 2.4 eV on Ni)", "starting_structure": "a calculated one from the Open Quantum Materials Database"}, "values": {"refractive_index_at_long_wavelengths": 2.39, "electronic_permittivity": 5.69, "refractive_index_at_589_nm": 2.64, "refractive_index_at_589_nm_by_polarisation": {"at 5° from c": 2.33, "nearly perpendicular to the bc plane": 2.76, "along b": 2.8}, "birefringence_at_long_wavelengths": 0.319, "birefringence_at_589_nm": 0.474, "abbe_number": null, "onset_of_direct_absorption_at_1_per_μm_eV": 2.56, "onset_above_band_gap_eV": 0.13, "onset_of_direct_absorption_at_10_per_μm_eV": 2.59, "direct_absorption_at_589_nm_per_μm": 0, "efficiency_of_an_ideal_solar_cell_0.5_μm_thick_by_direct_absorption_percent": 10.8}, "ground_state": {"method": "r²SCAN+U", "program": "dft", "energy_above_hull_meV_per_atom": 1, "magnetic_order": "antiferromagnetic"}, "notes_on_the_results": {"notes": ["Every transition is moved up by 1.56 eV, which makes the least direct gap 2.56 eV, as in HSE06. The band gap in HSE06 is 2.43 eV, and without phonons nothing is absorbed between the two.", "The transition across r²SCAN+U's least direct gap is weak: its Kane energy 2|p|²/m is 0.02 eV, as a mean over polarisations. No transition at that point up to 3.0 eV higher has a mean Kane energy of 1 eV. But absorption is strong just above that gap, so the transition across the least direct gap doesn't describe the edge.", "The polarisations' onsets lie close together: their spread, from where one reaches 1 per μm to where all do, is 0.03 eV.", "Up to 10 eV, the mean ε₂, smoothed by 0.1 eV, has peaks of 4.9 at 3.5 eV, 6.0 at 4.2 eV, 3.7 at 5.9 eV and 7.3 at 7.8 eV.", "The mean index rises by 0.6511 from 656 to 486 nm, for an Abbe number of 2.5, which doesn't count, since the crystal absorbs at or near those wavelengths.", "Sunlight (AM1.5G) offers 7.1 mA/cm² above the band gap of 2.43 eV, of which a film 500 nm thick on a mirror, with no reflection at its front, absorbs 5.5 by direct transitions. With only the radiative loss of a perfect absorber with that gap, a film's efficiency would be 10.8%. That is as uncertain as the absorption near the edge.", "The shift exceeds the gap that it corrects, so the strength of the absorption near the edge is uncertain. Where that absorption is strong, the index is uncertain too, even at long wavelengths. In a magnet one shift for all transitions is crude, and those within an ion's own shell, which colour many such crystals, are missing.", "HSE06 can hold up moments and open a false gap in a compound of a 4d or 5d metal that is really a metal, as many ruthenates and molybdates are.", "The remaining notes are on the crystal's structure and ground state.", "The crystal has moments on Ru, which has no U, and in our tests on such compounds the gap in r²SCAN+U was typically a third of HSE06's.", "The ground state leaves out spin–orbit coupling, which is strong on Ru, and can change or remove the moments, and with them the order and any gap."]}, "run_times": {"this_property": ["HSE06 single point with band energies, 2 runs (24 atoms, 36 k-points, spin-polarised): 50 s (bands at 1 k-point) and 92 s (bands at 6 k-points) on 16 vCPUs.", "r²SCAN+U single point with independent-particle optics (24 atoms, 196 k-points, 156 bands, k·p interpolation between the k-points, spin-polarised): 2.5 min on 16 vCPUs (Intel Xeon).", "r²SCAN+U single point with independent-particle optics (24 atoms, 196 k-points, 1 k-point for the optics, 49 empty bands, spin-polarised): 93 s on 16 vCPUs (Intel Xeon).", "Together these used 1.7 vCPU-hours."]}}